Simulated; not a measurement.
{"formula": "HfZn2Ga", "space_group": "P4/mmm", "property": "optical response and colour of a metal", "method": {"name": "r²SCAN", "program": "dft", "known_error": "In our tests on 21 metals, its reflectance near 633 nm missed the measured one by 4 percentage points in the median, but by 19 to 28 in copper, TiN and AuAl₂, and in an earlier test by 38 in VN."}, "notes": ["The spectrum is that of independent particles, without local fields or spin–orbit coupling. The free electrons' damping isn't calculated, but taken as 0.1 eV. The transitions between bands are smeared by 0.1 eV, and their lifetimes, which would smooth peaks and dips, are left out.", "A reflectance is a flat surface's at normal incidence, and the colour is that of its mirror reflection in daylight. They and ε are means over polarisations. The film is free-standing and has that mean ε, and the sunlight is AM1.5G. The sphere is far smaller than the wavelength, and a value for a range is a mean over photon energy. The dip is the lowest clear local minimum from 390 to 750 nm, and its place is only rough.", "The lowest plasmon is taken as the first energy at which ε₁ rises through zero with an ε₂ under 2, or under 5 if that zero is sharp. The strongest peak of energy loss can lie far higher. Over 8 eV ε₁ often grazes zero, so the plasmon can be many eV wide, and another zero could have counted. Its energy hasn't been tested against measurement."], "values": {"unscreened_plasma_energy_of_free_electrons_eV": 5.39, "least_unscreened_plasma_energy_over_polarisations_eV": 5.01, "polarisation_of_plasmon_and_onset": "across c", "lowest_plasmon_eV": 14.73, "interband_onset_eV": null, "reflectance_percent": {"450 nm": 54, "550 nm": 52, "633 nm": 44, "650 nm": 43}, "permittivity_at_633_nm": {"ε1": 11, "ε2": 15}, "dip_in_reflectance": {"wavelength_nm": 660, "reflectance_percent": 42}, "interband_ε2": {"0.5 eV": 17, "0.75 eV": 18, "1 eV": 18, "1.25 eV": 18, "1.5 eV": 16, "2 eV": 16, "3 eV": 20, "5 eV": 11}, "colour_CIELAB": {"L*": 77, "a*": -5, "b*": -3, "C*": 6}, "sunlight_absorbed_by_an_opaque_piece_percent": 46, "daylight_through_a_10_nm_film_percent": 20, "width_of_hyperbolic_range_eV": 0.0, "absorption_of_a_small_sphere_in_water_um2_per_um3": {"400 to 700 nm": 11, "700 to 1350 nm": 7.2}, "mean_interband_ε2_from_800_to_2500_nm": 18}, "structure": {"cell": {"a": 3.957, "c": 4.084}, "sites": [["Hf", "1a", 0, 0, 0], ["Zn", "2e", 0, 0.5, 0.5], ["Ga", "1c", 0.5, 0.5, 0]], "relaxed_in": "r²SCAN", "starting_structure": "a calculated one from the Materials Project"}, "ground_state": {"method": "r²SCAN", "program": "dft", "energy_above_hull_meV_per_atom": 0, "magnetic_order": "none"}, "notes_on_the_results": {"notes": ["The free electrons' plasma energy is 5.39 eV (5.6 across c and 5.0 along c). The plasmon is given for light polarised across c, where the crystal conducts best. That polarisation's ε₁ first rises through zero at 1.44 eV, but with an ε₂ of 20 that is too damped to count as a plasmon. The lowest zero that is sharp, or has little loss, is the plasmon at 14.73 eV.", "Up to 8 eV, the mean ε₂ of the transitions between bands has local peaks of 18 at 0.8 eV and 24 at 2.4 eV. For light polarised across c, the ε₂ of the transitions between bands is already over 1 at 0.3 eV, the lowest energy that is looked at, so no onset is given. A clear window, in which it stays under 1 just above the plasmon, is looked for only where the plasmon lies under 5 eV.", "At 633 nm, depending on the polarisation, it reflects 45% across c and 40% along c, a contrast of 5 points.", "Between 0.5 and 5 eV, a small sphere of it in water absorbs with its most prominent peak at 1.72 eV, where its cross-section for each volume is 9.1 μm² per μm³ and ε is 3.5 + 16i for the polarisation that absorbs most. By 5 eV that cross-section has risen further, to 45. The sphere's plasmon needs ε₁ near −3.5 and a small ε₂.", "From 4.12 eV to 5.16 eV, ε₁ is negative for one polarisation and positive for another, and that is the widest of several such stretches. But to count as hyperbolic it has to be larger in size than ε₂ in both, and no such range is 0.05 eV wide. Within that stretch it comes nearest at 4.44 eV, where ε is 1.4 + 11i across c and −2.1 + 11i along c."]}, "run_times": {"this_property": ["r²SCAN single point with independent-particle optics (4 atoms, 896 k-points, 25 empty bands): 6.5 min on 4 vCPUs (AMD EPYC)."]}}